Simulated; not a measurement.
{"formula": "RbAuF6", "space_group": "R-3", "property": "Seebeck coefficient against doping and temperature", "of": {"carriers": "holes"}, "method": {"name": "Boltzmann equation at a constant relaxation time, on r²SCAN's bands with spin–orbit coupling", "program": "The DFT code and BoltzTraP2 26.3.1", "known_error": "In our only tests with gaps over 1 eV in r²SCAN, on three oxides and TiCoSb, whose gaps reach 2.2 eV, it fell short of all 14 measured coefficients, typically by a third."}, "notes": ["BoltzTraP2 interpolated the bands from 80 k-points that symmetry leaves distinct, and misses further points near the edges by about 1 meV.", "Each mass is that of one parabolic band with as many holes and the same conductivity or Seebeck coefficient.", "The values without an axis are for grains of all orientations side by side.", "While one sign of carrier conducts, the coefficient depends on how the relaxation time changes with energy, and not on its length. The second set of values has scattering in proportion to the density of states, which in doped crystals missed measurements by more, nearly always falling short, and sometimes had the wrong sign.", "Doping only moves the Fermi level in the static crystal's bands, which is crude at 10²¹ per cm³. Phonon drag and polarons are left out, and whether the crystal can be so doped or so heated isn't calculated.", "The remaining notes are on the crystal's structure and ground state.", "In our tests on compounds of Rh, Ir, Pd, Pt or Au with oxygen or a halogen, the gap in r²SCAN was typically 30 to 50% narrower than HSE06's, which may itself be too wide."], "caution": "Some of these results are doubtful; see the notes after them.", "values": {"net_doping_per_cm3": [1e+18, 1e+19, 1e+20, 1e+21], "seebeck_coefficient_microvolt_per_K": {"300 K": [847, 649, 450, 249], "600 K": [851, 652, 454, 251], "900 K": [856, 657, 458, 256]}, "seebeck_coefficient_with_scattering_by_density_of_states_microvolt_per_K": {"300 K": [859, 661, 463, 270], "600 K": [878, 680, 481, 280], "900 K": [881, 683, 484, 283]}, "seebeck_coefficient_by_axis_microvolt_per_K": {"a": {"300 K": [840, 641, 442, 241], "600 K": [845, 647, 448, 245], "900 K": [851, 653, 454, 252]}, "c": {"300 K": [864, 666, 467, 267], "600 K": [862, 664, 465, 262], "900 K": [863, 665, 466, 264]}}, "conductivity_over_relaxation_time_1e18_per_ohm_m_s": {"300 K": [0.0008, 0.008, 0.079, 0.77], "600 K": [0.00053, 0.0053, 0.052, 0.51], "900 K": [0.0004, 0.004, 0.039, 0.38]}, "conductivity_over_relaxation_time_by_axis_1e18_per_ohm_m_s": {"a": {"300 K": [0.00083, 0.0083, 0.083, 0.79], "600 K": [0.00052, 0.0052, 0.052, 0.5], "900 K": [0.00038, 0.0038, 0.038, 0.36]}, "c": {"300 K": [0.00073, 0.0073, 0.073, 0.71], "600 K": [0.00054, 0.0054, 0.054, 0.52], "900 K": [0.00042, 0.0042, 0.042, 0.41]}}, "fermi_level_below_the_valence_band_top_eV": {"300 K": [-0.21, -0.15, -0.09, -0.03], "600 K": [-0.45, -0.33, -0.21, -0.09], "900 K": [-0.7, -0.52, -0.34, -0.16]}, "conductivity_mass_in_electron_masses": {"300 K": [35, 35, 36, 37], "600 K": [54, 54, 54, 56], "900 K": [71, 71, 72, 74]}, "seebeck_mass_in_electron_masses": {"300 K": [15, 15, 15, 15], "600 K": [8.0, 8.0, 7.9, 7.4], "900 K": [5.5, 5.5, 5.5, 5.1]}, "highest_power_factor_over_relaxation_time_1e10_W_per_m_K2_s": {"300 K": 4.7, "600 K": 3.2, "900 K": 2.5}, "doping_at_that_power_factor_per_cm3": {"300 K": 1e+21, "600 K": 1e+21, "900 K": 1e+21}, "seebeck_coefficient_at_that_power_factor_microvolt_per_K": {"300 K": 249, "600 K": 251, "900 K": 256}, "gap_of_these_bands_eV": 2.82}, "structure": {"cell": {"a": 7.623, "c": 7.556}, "sites": [["Rb", "3a", 0, 0, 0], ["Au", "3b", 0, 0, 0.5], ["F", "18f", 0.0558, 0.2234, 0.6505]], "relaxed_in": "r²SCAN", "starting_structure": "a calculated one from the Materials Cloud three-dimensional crystals database, as copied in the data set Massive Atomic Diversity"}, "ground_state": {"method": "r²SCAN", "program": "dft", "energy_above_hull_meV_per_atom": 0, "magnetic_order": "none"}, "notes_on_the_results": {"notes": ["The holes are so heavy that they may hop rather than move in bands, which the calculation assumes.", "The bands have a gap of 2.82 eV, against a gap of 2.87 eV without spin–orbit coupling.", "Within 0.3 eV of their top, the valence bands have maxima at the zone-boundary point k = (0, 1, 0.5) (one valley). Here k is in the reciprocal axes of the conventional cell. Valleys with a barrier of under 15 meV between them count as one.", "The highest power factor is sought among the dopings of 10¹⁷ to 10²¹ per cm³ that give the coefficient the carriers' own sign, and leave the Fermi level within 0.5 eV of the gap. At 300, 600 and 900 K it is still rising at one of those limits."]}, "run_times": {"this_property": ["r²SCAN+SOC single point with band energies, 2 runs (8 atoms, 81 k-points): 8 s (bands at 52 k-points) and 9 s (bands at 56 k-points) on 16 vCPUs (AMD EPYC).", "BoltzTraP2, band interpolation and Boltzmann transport (8 atoms, 8 bands, 80 irreducible k-points): 4 s on 4 vCPUs (AMD EPYC).", "BoltzTraP2, band interpolation and search for valleys (8 atoms, 8 bands, 80 irreducible k-points): 2 s on 4 vCPUs (AMD EPYC).", "Together these used 4.9 vCPU-minutes."]}}